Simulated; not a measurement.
{"formula": "Ag5ZnF8", "space_group": "I-4", "property": "effective masses", "method": {"name": "r²SCAN without spin–orbit coupling or phonons, as the bare bands' conductivity masses, averaged over each edge's carriers at 300 K", "program": "The DFT code and BoltzTraP2 26.3.1"}, "notes": ["A carrier's mass is the harmonic mean over directions.", "The distance to the next band is the least at one k-point, among the states within 0.1 eV of the edge.", "A density-of-states mass is that of one band with both spins which would hold as many carriers.", "The moments are held in their order, which a real crystal may have lost at 300 K. Another order, even of nearly the same energy, can halve or double a heavy mass.", "Coordinates of k are in the reciprocal axes of the conventional cell.", "The remaining notes are on the crystal's structure and ground state.", "r²SCAN can choose the wrong magnetic order, or give one to a crystal that really has none."], "caution": "Some of these results are doubtful; see the notes after them.", "values": {"electron_mass_mₑ": 9.2, "electron_masses_by_direction_mₑ": {"in the ab plane": 8.0, "along c": 13}, "electron_density_of_states_mass_mₑ": 7.8, "effective_density_of_conduction_states_at_300_K_per_cm3": 5.5e+20, "conduction_bottom_at": "zone-boundary point k = (0, 0, 1)", "distance_to_the_next_conduction_band_of_its_spin_eV": 1.37, "distance_to_the_conduction_bottom_of_the_other_spin_eV": 0.71, "hole_mass_mₑ": 3.8, "hole_masses_by_direction_mₑ": {"in the ab plane": 2.8, "along c": 14}, "hole_density_of_states_mass_mₑ": 2.7, "effective_density_of_valence_states_at_300_K_per_cm3": 1.1e+20, "valence_top_at": "Γ", "distance_to_the_next_valence_band_of_its_spin_eV": 0.28, "distance_to_the_valence_top_of_the_other_spin_eV": 0.27}, "structure": {"cell": {"a": 6.774, "c": 7.94}, "sites": [["Ag", "2a", 0, 0, 0], ["Ag", "8g", 0.0806, 0.2524, 0.6359], ["Zn", "2c", 0, 0.5, 0.25], ["F", "8g", 0.057, 0.2222, 0.3083], ["F", "8g", 0.0584, 0.3071, 0.9744]], "relaxed_in": "r²SCAN", "starting_structure": "a calculated one from the Alexandria database"}, "ground_state": {"method": "r²SCAN", "program": "dft", "energy_above_hull_meV_per_atom": 26, "magnetic_order": "ferromagnetic", "kind_of_order_is_decided_in_this_method": false}, "notes_on_the_results": {"notes": ["The gap of these bands, 0.50 eV, is well under HSE06's, 1.69, so their edges may be other states than the real ones, or have other shapes.", "The remaining notes are on the crystal's structure and ground state.", "The crystal's relaxation moved far from the starting structure.", "The magnetic order is undecided, since the lowest states are too close to rank with confidence.", "The gap depends on the order: in r²SCAN and on the same k-points, another state, with opposed spins and no net moment, has a gap that is 0.09 eV wider.", "Without a U, the gap in r²SCAN of a compound with moments on an open d shell can be several times too narrow."], "on_the_method": {"known_error": "We have no test on magnets or on bands as narrow as its electrons' and holes', whose masses depend strongly on the functional, and whose real carriers often hop as small polarons."}}, "run_times": {"this_property": ["r²SCAN single point with band energies, 4 runs (14 atoms, 192 k-points, spin-polarised): from 18 s (bands at 46 k-points) to 60 s (bands at 293 k-points) on 16 vCPUs (AMD EPYC), summing to 3.2 min.", "BoltzTraP2, band interpolation and Boltzmann transport (14 atoms, 10 bands, 299 irreducible k-points): 6 s on 4 vCPUs (Intel Xeon).", "Together these used 52 vCPU-minutes."]}}